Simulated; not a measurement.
{"formula": "Zr5Zn2Bi", "space_group": "I4/mcm", "property": "magnetic ground state among collinear orders", "method": {"name": "r²SCAN", "program": "dft", "known_error": "On metals with no moment on V to Ni or in an f shell in our tests, it told rightly whether a magnet has a net moment or is an antiferromagnet in 4 of 7, gave moments to 7 of 18 that have no magnetic order, and made weak magnets' moments several times too large. Its competing phases and elements may have used any of our builds. Put on one zero, their energies agreed within 0.13 meV per atom in nine of ten, but about one magnetic run in fifty ended in another state."}, "notes": ["The moments are spins alone, and a site's is that within a sphere whose radius is about 0.4 of its atom's shortest bond.", "A label such as Zr1 counts that element's sites, in the structure's order.", "The values with spin–orbit coupling rest on a further run, with no atom moved and the spins started along c. All the others leave it out.", "r²SCAN can give a metal moments that are too large, or that the real one lacks, and can choose the wrong order."], "caution": "Some of these results are doubtful; see the notes after them.", "values": {"magnetic_order": "ferromagnetic", "kind_of_order_is_decided_in_this_method": true, "net_moment_μB_per_formula_unit": 4.42, "magnetisation_T": 0.3, "site_moments_μB": {"Zr1": 0.74, "Zr2": 0.42, "Bi": -0.05}, "spin_polarisation_at_fermi_level_percent": -13, "with_spin_orbit": {"sizes_of_spin_moments_μB": {"Zr": {"from": 0.42, "to": 0.74}}, "net_spin_moment_μB_per_formula_unit": 4.49}, "without_it_on_the_same_k_points": {"sizes_of_spin_moments_μB": {"Zr": {"from": 0.42, "to": 0.74}}, "net_spin_moment_μB_per_formula_unit": 4.48}, "list_of_orders": [{"order": "parallel spins", "energy_meV_per_magnetic_atom": 0}, {"order": "spins opposed in half of the Zr2–Zr2 pairs at 3.28 Å, none of the Zr1–Zr2 pairs at 3.31 Å, half of the Zr2–Zr2 pairs at 3.60 Å and none at 3.74 Å", "energy_meV_per_magnetic_atom": 13.0}, {"order": "spins opposed in none of the Zr2–Zr2 pairs at 3.28 Å, all at 3.60 Å and all at 3.74 Å (0.5 μB on only 4/5 of the Zr)", "energy_meV_per_magnetic_atom": 17.1}, {"order": "spins opposed in all of the Zr2–Zr2 pairs at 3.28 Å, none of the Zr1–Zr2 pairs at 3.31 Å, all of the Zr2–Zr2 pairs at 3.60 Å and none at 3.74 Å (0.2 to 0.6 μB on Zr)", "energy_meV_per_magnetic_atom": 22}]}, "structure": {"cell": {"a": 7.292, "c": 12.924}, "sites": [["Zr", "4c", 0, 0, 0], ["Zr", "16l", 0.1616, 0.6616, 0.1447], ["Zn", "8h", 0.3701, 0.8701, 0], ["Bi", "4a", 0, 0, 0.25]], "relaxed_in": "r²SCAN", "starting_structure": "a calculated one from the Alexandria database"}, "ground_state": {"method": "r²SCAN", "program": "dft", "energy_above_hull_meV_per_atom": 53}, "notes_on_the_results": {"notes": ["By their coarse meshes of k-points, the list's energies can be several meV off.", "The polarisation is averaged over about 0.1 eV, and is negative since it favours the minority spin.", "This is the lowest state found from 17 collinear starts. The list's distances and energies, per Zr, are from rougher runs with fewer k-points, on the structure relaxed from parallel spins. With the two compared states relaxed and with the full k-points, the best other state of short period (spins opposed in none of the Zr2–Zr2 pairs at 3.28 Å, all at 3.60 Å and all at 3.74 Å) lies 11.6 meV per Zr higher. An order that turns over less often, as with two layers up and two down, or unevenly, as with one spin in four, lies closer to parallel spins, at +8.8 meV per Zr with the full k-points, but isn't counted as the best other state. The list leaves out further states, from +21 up."]}}